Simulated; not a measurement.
{"what": "Modifying a surface, as before an etch: added HCl, on bare rutile TiO₂(110)", "coverage": "1 HCl molecule in the cell, which is 0.9 per nm², or 1/6 for each (1×1) cell of the unreconstructed face", "series": "The coverage changes, through 1, 2, 3, 4, 6 and 9 in the cell.", "method": "Plane-wave PAW DFT in our DFT code, with a smooth cutoff centred on 570 eV, a Γ-centred 2×2 mesh, a dipole correction, and Gaussian smearing of 0.02 eV, extrapolated to zero. Slabs and gases were relaxed in r²SCAN+rVV10. RPBE, rev-vdW-DF2 and HSE06 are single points on the r²SCAN+rVV10 structures and lattice, and of those only rev-vdW-DF2 has dispersion. The cell keeps the untreated lattice, so a modified layer can be strained. Energies have no zero-point, thermal or spin–orbit terms, and none is a barrier. Each slab's energy had a search for lower electronic states, spin-polarised ones included (a lighter one in HSE06). Each gas is the lowest of a few shapes, in each functional's own lowest spin, which needn't be the measured ground state.", "starting_surface": "Ti₃₆H₁₂O₇₈, over 114.8 Å². The slab was cut from the bulk crystal, with 3 trilayers, of which the lowest is held. Its back has split water, which stands in for the crystal below. Binding on this face swings with the number of layers. On the bare slab, split water is bound about 0.1 eV (8%) more strongly than the mean for six and seven layers, and NH₃ within 2% of it. The slab's highest filled level lies in its lower half, about 0.3 eV inside the upper half's gap.", "search": "Basin hopping with short anneals, on the learned potentials PET-MAD-XS and PET-MAD-S (1.6), which have no spin, tried 4,924 structures, with the added atoms on the surface, in its bonds and beneath it. The lowest structures with other added elements were also tried here, first on a learned potential. The surface's own atoms could move, but none was added or lost. A structure didn't count if a molecule had come off (but for a hydride that hydrogen bonds hold), if two like added atoms had bonded, if one lay among the held atoms, or if it stood over 6 Å above the starting top. DFT calculated 8 of them and relaxed 3, with PET-MAD-S choosing the optimiser's steps. The lowest in this cell needn't be the real surface's form, nor one that it can reach.", "known_errors": "This surface's values haven't been checked against measurements. On elemental metals, r²SCAN+rVV10 overbound 14 measured adatoms by a mean 12% of their bonds (0.41 eV), and RPBE erred by 5%. Against nine measured enthalpies of reactions among main-group gases, the bare electronic energies were off by a mean 2% (0.16 eV) in r²SCAN+rVV10, 8% in RPBE, 5% in rev-vdW-DF2 and 2% in HSE06. Against four of tungsten's fluorides, which also lack spin–orbit coupling, r²SCAN+rVV10 overbound by a mean 7% (0.9 eV). Removal energies haven't been checked against measurements, and aren't etch rates. They can jump by several eV between coverages, with how well the hole heals. Of about 1,600 whose remaining atoms another calculation also reached, a fifth were over 10% lower with the rest in its lowest known form. RPBE's removal energies can be far below the others'. In one test each on Si, TiN and HfO₂, relaxing the slabs in RPBE at its own volume raised them by 1, 5 and 19% (up to 0.65 eV), which closed under a fifth of that difference. A second search, twice as hard and from another seed, ended over 0.05 eV a cell above or below the first in 3 of 78 plain overlayers, and in 33 of 76 rebuilt layers. Those 33 differed by a median 3% of the mean reaction energy (0.04 eV), and four by over 10%. On the same structures and one k-point, VASP differed from our DFT code by a mean 0.7% in both 173 reaction energies (0.01 eV) and 100 removal energies (0.03 eV).", "lowest_structure_in_r²SCAN+rVV10": "The added atoms lie on the surface, and break none of its back bonds. Still whole: 0 of the 1 HCl.", "reaction_energies_eV (negative is downhill)": [{"reaction": "HCl(g) → HCl(surface, split or whole)", "mean_from_the_starting_surface": {"r²SCAN+rVV10": -1.54, "RPBE": -0.71, "rev-vdW-DF2": -1.33, "HSE06": -1.23}, "methods_on_its_sign": "they agree"}], "the_modified_layer": {"about": "All in r²SCAN+rVV10, as means over each group. For the surface's own atoms, two numbers are the values before and after the modification. Bonds are judged by distance. A back bond joins two of the starting surface's atoms, other than H and terminal groups, and counts as broken once it's 25% longer or another atom has gone into it. ICOHP (more negative for a stronger covalent bond, and not a bond energy) and the bond order ICOBI come from our DFT code's own, still provisional projection, and compare only between bonds of the same elements. Bader's charges are left out where their basins are in doubt. Löwdin's depend on the projection, and show only trends.", "added_atoms": [{"atoms": "1 Cl, bonded to 1 Ti", "height_over_those_Å": 2.27, "Bader_charge_e": -0.57, "Löwdin_charge_e": -0.33, "Cl–Ti": {"length_Å": 2.271, "ICOHP_eV": -4.35, "ICOBI": 0.88}}, {"atoms": "1 H, bonded to 1 O", "height_over_those_Å": 0.71, "Bader_charge_e": 0.62, "Löwdin_charge_e": 0.41, "H–O": {"length_Å": 0.971, "ICOHP_eV": -9.23, "ICOBI": 0.75}}], "lowest_and_highest_added_atom_over_the_starting_top_Å": [0.74, 1.21], "mean_distance_to_the_nearest_like_added_atom_Å": {"Cl": 10.97, "H": 10.97}, "the_surface's_atoms": [{"atoms": "1 O, bonded to 1 H of the added atoms", "rise_Å": 0.03, "Bader_charge_e": [-1.04, -1.24], "change_of_Löwdin_charge_e": -0.15, "back_bonds_an_atom": {"before": 2.0, "kept": 2.0}, "kept_back_bonds": {"to": "Ti", "length_Å": [1.818, 2.006], "ICOHP_eV": [-6.06, -3.63], "ICOBI": [0.989, 0.504]}}, {"atoms": "1 Ti, bonded to 1 Cl of the added atoms", "rise_Å": 0.38, "Bader_charge_e": [2.33, 2.32], "change_of_Löwdin_charge_e": -0.07, "back_bonds_an_atom": {"before": 5.0, "kept": 5.0}, "kept_back_bonds": {"to": "O", "length_Å": [1.911, 1.995], "ICOHP_eV": [-4.71, -3.85], "ICOBI": [0.727, 0.574]}}], "broken_back_bonds_in_the_cell": 0}, "levels_eV": {"about": "The edges are the highest filled and lowest empty levels on the mesh, from the vacuum over the top face. The whole slab's are often states of its untreated back, so the upper half's take only levels with a third or more of their weight above about the starting slab's middle, and can jump by 1 eV or more as a level crosses that share. They are a thin slab's, which may be surface states, and aren't the bulk's ionisation energy or electron affinity.", "edges": {"r²SCAN+rVV10": {"before": {"whole_slab": [-7.53, -5.29], "upper_half": [-7.93, -5.29]}, "after": {"whole_slab": [-7.65, -5.37], "upper_half": [-8.03, -5.37]}}, "HSE06": {"before": {"whole_slab": [-8.27, -4.87], "upper_half": [-8.65, -4.87]}, "after": {"whole_slab": [-8.39, -4.96], "upper_half": [-8.62, -4.96]}}}, "rise_of_the_vacuum_level_over_the_held_atoms'_potential": {"r²SCAN+rVV10": 0.14, "RPBE": 0.17, "rev-vdW-DF2": 0.12, "HSE06": 0.15}}, "other_structures": {"others_that_r²SCAN+rVV10_relaxed_to_within_0.01_to_0.2_eV_a_cell": 1, "some_with_other_sites_or_bonds (which needn't be the next lowest)": [{"r²SCAN+rVV10_energy_above_this_one_eV_a_cell": 0.11, "added_atoms": "1 Cl bonded to 1 Ti; 1 H bonded to 1 O. Broken bonds of the surface's own: 1."}]}, "structure": {"about": "Relaxed in r²SCAN+rVV10, in Cartesian Å, and without its 84 deepest atoms.", "cell": [[10.972, 0.0, 0.0], [3.312, 10.46, 0.0], [0.0, 0.0, 30.0]], "added": ["Cl 2.49 1.60 13.29", "H 7.21 10.14 12.82"], "others": ["O 7.60 9.61 12.11", "O 2.86 6.08 12.08", "O 9.09 2.61 12.08", "O 11.47 4.33 12.07", "O 5.24 7.85 12.05", "O 6.68 0.87 12.05", "Ti 2.40 1.72 11.02", "Ti 4.02 6.93 11.00", "Ti 7.93 1.75 11.00", "Ti 10.27 3.49 11.00", "Ti 1.66 5.21 11.00", "O 5.25 5.33 10.96", "O 9.07 0.10 10.96", "O 11.45 6.85 10.96", "O 9.07 5.11 10.96", "O 10.00 8.82 10.96", "O 7.63 7.09 10.96", "O 6.70 3.36 10.94", "O 2.86 8.58 10.94", "O 2.88 3.61 10.91", "O 11.44 1.83 10.91", "Ti 5.60 0.05 10.89", "Ti 6.35 8.63 10.88", "O 4.35 1.61 10.86", "O 5.24 10.29 10.86", "Ti 9.53 6.98 10.63", "Ti 11.93 8.70 10.62", "Ti 7.16 5.21 10.62", "Ti 3.34 10.45 10.62", "Ti 4.78 3.47 10.62", "O 2.87 6.10 9.53", "O 9.06 2.60 9.53", "O 11.44 4.36 9.53", "O 7.66 9.53 9.52", "O 5.26 7.81 9.51", "O 6.71 0.84 9.51", "O 2.40 1.74 8.86", "O 9.54 6.97 8.84", "O 7.16 5.22 8.83", "O 11.92 8.71 8.83", "O 4.79 3.50 8.83", "O 14.28 10.45 8.83"]}, "run_times": ["r²SCAN+rVV10 relaxation of the starting surface in our DFT code, with other functionals' single points (126 atoms): 2,396 s on 16 vCPUs (Intel Xeon).", "r²SCAN+rVV10 relaxations of a gas in our DFT code, with other functionals' single points (2 atoms): 291 s on 8 vCPUs (AMD EPYC).", "relaxations with the treatment undone, on the learned potential PET-MAD-S (1.6): 28 s on 16 vCPUs (Intel Xeon).", "HSE06 single points in our DFT code, from r²SCAN+rVV10's states, 2 runs (126 to 128 atoms): 1,237 to 1,701 s each on 32 vCPUs (AMD EPYC 9755, Intel Xeon).", "basin hopping on the learned potentials PET-MAD-XS and PET-MAD-S (1.6), 2 runs (128 atoms): 1,151 to 1,557 s each on 16 vCPUs (AMD EPYC).", "r²SCAN+rVV10 relaxations of a coverage's candidates in our DFT code, with other functionals' single points, 2 runs (128 atoms): 1,326 to 1,602 s each on 16 vCPUs (AMD EPYC, Intel Xeon).", "relaxations with a learned potential, and not DFT (128 atoms): 2 s on one shared H100.", "a look for atoms to remove, on the learned potential PET-MAD-S (1.6): 1 s on 16 vCPUs (Intel Xeon 6975P-C)."]}